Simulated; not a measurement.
{"formula": "La9Sb5O5", "space_group": "P4/n", "property": "orbital make-up of the electronic states", "method": {"name": "r²SCAN+rVV10, with Löwdin's projections of the states", "program": "our DFT code", "known_error": "In our tests on 61 crystals, our DFT code and VASP agreed within 0.05 eV on a centre and 1 point on a share nine times in ten, but another choice of orbitals often changes a share by 10 to 60% of itself, and typically moves a centre by 0.1 eV, or by 0.3 for an early metal's d and 0.7 for a metal's p."}, "notes": ["Our DFT code projects the states on free atoms' orbitals, made orthogonal by Löwdin's method, and our own script averages over energy, so counts and shares are approximate.", "A shell's centre is the mean energy of the middle 80% of its filled states, over all its element's atoms, and its marks are the means around their 10% and 90% points. Its count includes its share of the bonds, so a formally empty shell has one too.", "What a shell has below the lowest energy that is counted, as in the 2s bands of N, O and F, is left out, so its count can be short.", "Energies are from the Fermi level, and states are counted down to −12 eV, or −17 for Sb 5s. A shell may have gaps between its marks, so its centre is a mean and needn't be a level. Weight in a distant band can pull a mark far out, and the centre too.", "Densities of states are of both spins, and are converged to about 5%, except beside narrow peaks and in dips. Those at the Fermi level are averaged over about 0.1 eV, so beside a steep edge they take in its tail.", "The rest of the states lies in shells that aren't named, such as most elements' outer s, or in no orbital, as between the atoms. Most metals' empty p shells aren't projected on, so their neighbours' counts and shares take in part of that weight.", "The d shell of La is wide enough to take in part of the neighbours' states, so its weight in the filled states and at the Fermi level can be too high.", "The f shell of La is empty in the free atom, so its count is mixed in from other states, and its weight in the filled states and at the Fermi level depends much on the projection.", "These states are calculated without spin–orbit coupling, which would split Sb 5p."], "structure": {"origin_choice": 2, "cell": {"a": 10.423, "c": 9.357}, "sites": [["La", "2c", 0.25, 0.25, 0.169], ["La", "8g", 0.0225, 0.1695, 0.5019], ["La", "8g", 0.0467, 0.6466, 0.1561], ["Sb", "2c", 0.25, 0.25, 0.8085], ["Sb", "8g", 0.0526, 0.6524, 0.7977], ["O", "2c", 0.25, 0.25, 0.4268], ["O", "8g", 0.026, 0.6287, 0.4094]], "relaxed_in": "r²SCAN+rVV10", "starting_structure": "a measured one from the Crystallography Open Database"}, "values": {"filled_shells": {"La 5d": {"electrons_per_atom": 1.7, "centre_eV": -3.58, "lower_mark_eV": -7.4, "upper_mark_eV": -0.9}, "La 4f": {"electrons_per_atom": 0.2, "centre_eV": -3.43, "lower_mark_eV": -5.8, "upper_mark_eV": -1.1}, "Sb 5s": {"electrons_per_atom": 1.5, "centre_eV": -9.31, "lower_mark_eV": -9.6, "upper_mark_eV": -8.9}, "Sb 5p": {"electrons_per_atom": 3.8, "centre_eV": -2.43, "lower_mark_eV": -3.3, "upper_mark_eV": -1.8}, "O 2p": {"electrons_per_atom": 4.7, "centre_eV": -5.31, "lower_mark_eV": -6.0, "upper_mark_eV": -4.4}}, "states_at_the_fermi_level_per_eV_per_atom": 0.34, "mean_states_per_eV_per_atom_in_ranges_from_the_fermi_level": {"−1.5 to 0 eV": 0.092, "−0.3 to 0 eV": 0.27, "0 to 0.3 eV": 0.45, "0 to 1.5 eV": 0.83}, "shares_at_the_fermi_level_percent": {"La 5d": 79, "La 4f": 9, "Sb 5p": 5, "O 2p": 2, "the rest": 5}, "states_at_the_fermi_level_per_eV_per_atom_of_its_element": {"La 5d": 0.56, "La 4f": 0.066, "Sb 5s": 0.003, "Sb 5p": 0.064, "O 2p": 0.025}}, "ground_state": {"method": "r²SCAN+rVV10", "program": "our DFT code", "energy_above_hull_meV_per_atom": 0, "magnetic_order": "none"}, "notes_on_the_results": {"notes": ["Within 1.5 eV of the Fermi level the density of states, per eV and atom and averaged over about 0.1 eV, is highest (2.71) at the upper end of that range. Unaveraged, it is under 0.002, as in a gap or a very light band, from about −1.18 to −0.88 eV."]}, "run_times": {"this_property": ["Our DFT code, r²SCAN+rVV10 single point with density of states (38 atoms, 4×4×4 k-mesh, 7×7×7 k-mesh for the density of states): 4.3 min on 16 vCPUs (AMD EPYC)."]}}